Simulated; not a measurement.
{"property": "formation energy and charge levels of a defect in a 2D semiconductor or insulator", "host": "monolayer TiS₃ (ZrSe₃ type)", "formula": "TiS3", "defect": "O on an outer site of S", "symbol": "O_S", "series": ["Atoms on an outer site of S, in monolayer TiS₃, with what is put in changing", "Monolayers with O on the site of an anion, with the host changing"], "method": "Plane-wave PAW DFT in our DFT code, on a free-standing monolayer that repeats only in its plane, with no symmetry and no vibrations. r²SCAN+rVV10 made 88 rough relaxations in a cell of 64 sites at one k-point, from different sites, remade bonds, random moves and net spins, and from the lowest neutral shapes among 120 relaxations in the learned potential PET-MAD and in another. r²SCAN+rVV10 relaxed the lowest few at each charge in the main cell of 192 sites at Γ, and HSE06, which has no dispersion here, relaxed the lowest few of those, and each charge's shape at the next. r²SCAN+rVV10 also tried HSE06's lowest. rev-vdW-DF2 relaxed only r²SCAN+rVV10's lowest, or failing that HSE06's. Each of these three functionals has its own lattice, which is held. Forces were brought under 0.025 eV/Å. The charges from −2 to +2 were tried. The screened hybrid is a single point on HSE06's structure. It is r²SCAN with a share of exact exchange that follows the sheet's calculated screening, from 8% at short range to 100% at long range. Spin–orbit coupling is only in the values that name it, which are single points with any moment along the normal. Each listed charge's lowest state in the main cell was tested by our DFT code's search for lower electronic states. A charged cell is corrected to a lone defect by our own form of the dielectric-slab correction (after Komsa and others, Phys. Rev. X 4, 031044), with r²SCAN+rVV10's static polarisabilities and the far atoms' potentials.", "lab_check_and_known_error": "This kind missed its lab check for levels, sites and ionisation energies, and passed it for the type of doping. The levels were measured by tunnelling in Mo and W dichalcogenides on substrates, while these sheets are free, and are themselves uncertain by 0.1 to 0.35 eV. With spin–orbit shifts added, HSE06's one-electron levels missed 21 measured depths by 0.30 eV on average (14% of the gap, against a mark of 10%), mostly by being shallower, and ordered 87% of clearly different pairs rightly. Its charge transition levels missed 12 by 0.29 eV (15%), the screened hybrid's by 0.27 (14%), and both ordered only 55% rightly. HSE06 had the measured type of doping in 24 of 26 cases, and the site, shape or spin in 10 of 14, some of them measured on thicker crystals, and two hosts' ionisation energies missed by 3% on average. Before doubtful measurements were set aside those were 25 of 29, 10 of 15 and, for three hosts, 6%. No formation energy was checked against a measurement. In r²SCAN+rVV10, and mostly in Mo and W dichalcogenides, a cell about twice as large moved formation energies and levels by 0.02 eV on average (under 1% of the mean energy or gap), though a shallow carrier's can move by 0.2. In that functional VASP repeated 49 formation energies to 0.02 eV on average (0.7% of their mean size), and 99 levels to under 0.01 eV (0.3% of the gap). In 59 cases from across this kind, a search with three times the starts found an HSE06 state that was over 0.1 eV lower (4% of a typical gap) at 10 of 195 charges, by up to 0.85 eV, though at none in a Mo or W dichalcogenide.", "definitions": "A defect counts as named while its guests stay near their sites and no other atom leaves its own by most of a bond. Other defects of the same atoms, such as swaps, weren't searched in full. Charge transition levels are thermodynamic, between the lowest shapes and spins found at each charge, and include the weakly screened energy of charging a sheet in vacuum. Of the band gaps, only the screened hybrid's and G₀W₀'s have that energy too, so a level just beyond another method's edge (a negative depth) can be inside a free sheet's gap. The screened hybrid's depths can be a few tenths of an eV too large, as its gap is mostly wider than G₀W₀'s and lacks spin–orbit coupling. A substrate or a dielectric would narrow the gap, and make donors and acceptors shallower. A carrier spreads over the cell if its mean weight on the outer half of the atoms is over 60% of that on all. A charge that is only such a carrier isn't counted, and a method that doesn't hold a charge has no value for its levels. A defect that is positive at mid-gap acts as a donor, and one that is negative as an acceptor, while a neutral one may still be a deep trap. There two charges are given where a level lies within 0.1 eV, and a neutral defect's spread carrier counts as given up. The screening length is 2π times the in-plane polarisability. One-electron levels are Kohn–Sham eigenvalues above that method's valence band, aligned by the far atoms with no charge correction. They're among the ten bands on either side of the last filled one, less those that spread over the cell. Without spin or spin–orbit coupling each holds two electrons. HSE06's solid reservoirs have r²SCAN+rVV10's cells, which are scaled to its own minimum unless they hold layers, chains or molecules. In a limit that is rich in one of the host's elements, the monolayer sets the other's, and no further compound is considered. A method in which the monolayer is unstable against its elements has no such limits. Heights count from the bent sheet, and nearest atoms are in Å from the defect's middle, with z along the normal. Moments are Hirshfeld's. A small v is a vacancy.", "notes": ["O_S(-2) fits the model of its charge poorly, so its correction is less sure.", "In r²SCAN+rVV10 the level to the charge +2 lies well inside the valence band, and isn't listed.", "In r²SCAN+rVV10 the level to the charge +1 lies well inside the valence band, and isn't listed.", "In HSE06 the level to the charge -1 lies well inside the conduction band, and isn't listed."], "host_values": {"lattice_constants_Å": {"HSE06": [3.395, 5.007], "r²SCAN+rVV10": [3.401, 5.007], "rev-vdW-DF2": [3.396, 4.993]}, "bonds_in_HSE06_Å": {"S–S": [2.03], "Ti–S": [2.44, 2.47, 2.66]}, "band_gap_eV": {"HSE06": 1.09, "screened hybrid": 1.51, "r²SCAN+rVV10": 0.52, "rev-vdW-DF2": 0.3, "r²SCAN+rVV10 with spin–orbit coupling": 0.52, "G₀W₀ from r²SCAN, on HSE06's structure": 1.37}, "valence_band_from_the_vacuum_eV": {"HSE06": -5.76, "screened hybrid": -6.03, "r²SCAN+rVV10": -5.59, "rev-vdW-DF2": -5.58, "r²SCAN+rVV10 with spin–orbit coupling": -5.59}, "static_screening_length_in_r²SCAN+rVV10_Å": 69.6, "formation_energy_eV_per_formula_unit": {"HSE06": -4.48, "r²SCAN+rVV10": -4.47, "rev-vdW-DF2": -4.16}}, "formation_energy_when_neutral_eV": {"from O₂ gas and α-S": {"HSE06": -1.11, "r²SCAN+rVV10": -1.32, "rev-vdW-DF2": -1.37}, "on the two limits": "They are lower bounds, since a guest's own compounds with the host's elements may form first, which can raise them by several eV.", "Ti-rich, with O from O₂ gas": {"HSE06": -2.6, "r²SCAN+rVV10": -2.81, "rev-vdW-DF2": -2.75}, "S-rich, with O from O₂ gas": {"HSE06": -1.11, "r²SCAN+rVV10": -1.32, "rev-vdW-DF2": -1.37}}, "charge_with_the_Fermi_level_at_mid_gap": {"HSE06": "0", "screened hybrid": "0", "r²SCAN+rVV10": "0", "rev-vdW-DF2": "0"}, "charges_stable_within_the_gap": {"HSE06": [0], "screened hybrid": [0]}, "charge_transition_levels": [{"transition": "(0/-2)", "from_the_vacuum_eV": {"HSE06": -4.24, "screened hybrid": -4.35, "r²SCAN+rVV10": -4.43, "rev-vdW-DF2": -4.62, "r²SCAN+rVV10 with spin–orbit coupling": -4.43}, "above_the_valence_band_eV": {"HSE06": 1.52, "screened hybrid": 1.68, "r²SCAN+rVV10": 1.16, "rev-vdW-DF2": 0.96, "r²SCAN+rVV10 with spin–orbit coupling": 1.16}, "below_the_conduction_band_eV": {"HSE06": -0.43, "screened hybrid": -0.17, "r²SCAN+rVV10": -0.64, "rev-vdW-DF2": -0.66, "r²SCAN+rVV10 with spin–orbit coupling": -0.64}}], "agreement_of_the_methods": "HSE06, r²SCAN+rVV10 and rev-vdW-DF2 agree on the sign of the formation energy from the elements, and span 0.26 eV, or 19% of the largest. HSE06, screened hybrid, r²SCAN+rVV10 and rev-vdW-DF2 agree on its charge at mid-gap. From the vacuum, the 4 functionals' (0/-2) levels span 0.38 eV, or 35% of HSE06's gap.", "states": [{"charge": 0, "method": "HSE06", "net_spin_μB": 0, "structure": "One O lies 0.52 Å inwards and 0.22 Å sideways from a site of S, with 1 S at 1.67 Å and 2 Ti at 2.07 Å.", "Bader_charges_e": ["O -1.13"], "one_electron_levels_in_the_gap_eV": {"HSE06": [], "r²SCAN+rVV10 with spin–orbit coupling": []}, "nearest_atoms": ["O 0.00 0.00 2.25", "S 0.00 -1.55 2.88", "Ti -1.64 -0.79 1.26", "Ti 1.64 -0.79 1.26", "S 0.00 3.10 2.76", "S 0.00 -0.83 -0.55", "S -1.69 1.69 0.38", "S 1.69 1.69 0.38", "S 3.28 0.22 2.79", "S -3.28 0.22 2.79"]}, {"charge": -2, "method": "HSE06", "net_spin_μB": 0, "structure": "One O lies 0.66 Å inwards and 0.22 Å sideways from a site of S, with 2 Ti at 1.86 Å. From it, that site's other neighbours are 1 S at 2.42 Å. Of the host's atoms, these have drawn together: S–S from 2.98 to 2.11 Å and Ti–Ti from 3.40 to 2.95 Å. Of the host's atoms, these have drawn apart: S–S from 2.03 to 2.54 Å.", "Bader_charges_e": ["O -1.08"], "one_electron_levels_in_the_gap_eV": {"HSE06": [], "r²SCAN+rVV10 with spin–orbit coupling": []}, "charge_correction_eV": 2.8, "nearest_atoms": ["O 0.00 0.00 2.13", "Ti -1.48 -0.88 1.41", "Ti 1.48 -0.88 1.41", "S 0.00 -2.32 2.80", "S 0.00 -0.87 -0.53", "S 0.00 3.08 2.70", "S -1.68 1.76 0.35", "S 1.69 1.76 0.35", "S 3.23 0.21 2.80", "S -3.23 0.22 2.80"]}], "lowest_neutral_shapes_of_the_search": [{"method": "r²SCAN+rVV10, roughly, in the small cell", "above_the_lowest_eV": 0.0, "net_spin_μB": 0, "structure": "One O lies 0.52 Å inwards and 0.22 Å sideways from a site of S, with 1 S at 1.69 Å and 2 Ti at 2.08 Å."}, {"method": "r²SCAN+rVV10, roughly, in the small cell", "above_the_lowest_eV": 0.68, "net_spin_μB": 0, "structure": "One O lies 1.44 Å from the sheet's middle plane, with 1 S at 1.56 Å and 1 Ti at 1.93 Å. A site of S is empty, and around it S–Ti is 2.30 and 2.33 Å, against 2.49 Å in the perfect sheet. Of the host's atoms, these have drawn apart: S–Ti from 2.66 to 3.20 Å."}, {"method": "r²SCAN+rVV10, roughly, in the small cell", "above_the_lowest_eV": 0.75, "net_spin_μB": 0, "structure": "One S lies 2.08 Å from the sheet's middle plane, with 1 S at 2.02 Å and 1 Ti at 2.35 Å. One O lies 0.57 Å inwards and 0.30 Å sideways from a site of S, with 2 Ti at 1.79 and 1.88 Å. A site of S is empty, and around it Ti–Ti is 2.99 Å, against 3.40 Å in the perfect sheet. Those two sites are 2.04 Å apart, in one plane of atoms. Of the host's atoms, these have drawn together: Ti–Ti from 3.40 to 2.99 Å and Ti–Ti from 4.03 to 3.59 Å. Of the host's atoms, these have drawn apart: S–Ti from 2.66 to 3.48 Å and S–Ti from 2.49 to 3.76 Å."}, {"method": "r²SCAN+rVV10, roughly, in the small cell", "above_the_lowest_eV": 1.42, "net_spin_μB": 0, "structure": "One S lies 0.06 Å inwards and 1.02 Å sideways from a site of S, with 1 O at 1.50 Å and 2 Ti at 2.38 Å. One O lies 1.43 Å outwards and 1.01 Å sideways from a site of S, with 1 S at 1.50 Å. A site of S is empty, and around it Ti–Ti is 3.60 Å, against 3.40 Å in the perfect sheet. Those two sites are 2.04 Å apart, in one plane of atoms."}], "run_times": ["r²SCAN+rVV10 single point in our DFT code (64 atoms): 19 s on 4 vCPUs (AMD EPYC).", "r²SCAN+rVV10 rough relaxations of the search, up to eight in turn, in our DFT code, 16 runs (64 atoms): 32 to 2,290 s each on 4 vCPUs (AMD EPYC, Intel Xeon).", "relaxations with a learned potential, and not DFT (64 atoms): 10 s on one shared H100.", "relaxations with the learned potential PET-MAD, and not DFT (64 atoms): 95 s on 16 vCPUs (Intel Xeon).", "r²SCAN+rVV10 single point in our DFT code, 4 runs (192 atoms): 86 to 234 s each on 16 vCPUs (AMD EPYC, AMD EPYC 9R45, Intel Xeon).", "r²SCAN+rVV10 relaxation in our DFT code, 11 runs (192 atoms): 101 to 909 s each on 16 vCPUs (AMD EPYC, Intel Xeon, Intel Xeon 6975P-C).", "HSE06 single point in our DFT code (192 atoms): 16 s on one H200.", "HSE06 relaxation in our DFT code (192 atoms): 665 s on 16 vCPUs (Intel Xeon).", "r²SCAN+rVV10 relaxation in our DFT code, in which at least one calculation stopped for want of memory (192 atoms): 353 s on 16 vCPUs (Intel Xeon).", "r²SCAN+rVV10 relaxation in our DFT code (192 atoms): 18 s on one H200.", "HSE06 relaxation in our DFT code, 5 runs (192 atoms): 18 to 66 s each on one H100.", "HSE06 search for a lower electronic state in our DFT code, in which at least one calculation stopped for want of memory (192 atoms): 1,114 s on 16 vCPUs (AMD EPYC).", "HSE06 search for a lower electronic state in our DFT code, 2 runs (192 atoms): 82 to 86 s each on one H100.", "r²SCAN+rVV10 search for a lower electronic state in our DFT code, in which at least one calculation stopped for want of memory, 2 runs (192 atoms): 488 to 673 s each on 16 vCPUs (AMD EPYC 9755, Intel Xeon).", "r²SCAN+rVV10 search for a lower electronic state in our DFT code (192 atoms): 453 s on 60 vCPUs (Intel Xeon).", "screened hybrid single point in our DFT code (192 atoms): 53 s on one H100.", "screened hybrid single point with a search for a lower electronic state in our DFT code, 2 runs (192 atoms): 74 to 82 s each on one H100.", "rev-vdW-DF2 single point in our DFT code (192 atoms): 164 s on 16 vCPUs (AMD EPYC 9755).", "rev-vdW-DF2 relaxation with a search for a lower electronic state in our DFT code, 2 runs (192 atoms): 153 to 167 s each on 16 vCPUs (AMD EPYC, Intel Xeon).", "r²SCAN+rVV10 spin–orbit single point in our DFT code (192 atoms): 19 s on one H100.", "r²SCAN+rVV10 spin–orbit single point with a search for a lower electronic state in our DFT code, 2 runs (192 atoms): 34 to 36 s each on one H100.", "r²SCAN+rVV10 search for a lower electronic state in our DFT code (192 atoms): 33 s on one H100."]}